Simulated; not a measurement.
{"material": "amorphous Ti₀.₆Zr₀.₄O₂ on 3C-SiC", "family": "amorphous insulators on silicon, germanium and other cubic channels", "design": {"channel": "3C-SiC", "host": "Ti", "guest": "Zr", "share": 0.4, "nitrogen": 0}, "what": "one periodic stack of amorphous Ti₀.₆Zr₀.₄O₂ and 3C-SiC(001), with two interfaces", "formula": "Ti16Zr11C60O74Si70", "method": "A stack is periodic, with two abrupt interfaces on 3C-SiC(001), and has no native oxide, interlayer, hydrogen or fixed charge. Both of the channel's faces end in Si. The insulator has just enough extra anions to take the electrons of the faces' cut bonds. The insulator was melted and quenched between the faces by the learned potential PET-MAD, with every mass set to 25 u, under restraints that keep the channel whole, its back bonds free of anions, the anions apart and the film unpolarised. Then r²SCAN relaxed it for up to about eight steps at one k-point, with the channel's inner planes held, and lined up the two sides by the potentials at their atoms. The insulator's edges are medians over 6 cells of the glass alone, which PET-MAD quenched and r²SCAN relaxed. They are from PBE0 with 1/ε∞ of exact exchange, in one snapshot of PET-MAD's zero-point and 300 K vibrations. The channel's edges are HSE06's at r²SCAN's lattice, with the valence edge raised as spin–orbit coupling raises r²SCAN's. The code is our DFT code, but for the channel's lattice and spin–orbit shift and the glass's ε∞, which are VASP's.", "check_against_measurements": {"summary": "This method failed its check, against internal photoemission from one group on 12 channels and photoemission from seven groups on silicon. Between channels, a change in the insulator's conduction edge over the channel's valence edge was 0.68 eV off (root mean square), where 0.5 was allowed and predicting no change gives 0.70. A change of insulator was 0.69 eV off for electrons, against 0.64, and 0.87 for holes, against 0.92. Without silica, both were about twice as far off as predicting no change. Against internal photoemission, the conduction edges of insulators other than silica lay 0.5 eV too low on silicon, on average, and 0.5 eV too high on germanium. Barriers for holes were 0.7 eV too high on average, and Al₂O₃'s and HfO₂'s on silicon 0.9 to 2.3 eV too high. Nine of the alloy channels weren't compared, SiGe among them. The channel's gap, which the barrier for electrons subtracts, is unchecked, as are the density, the permittivity and the bonds.", "properties": {}}, "caveats": ["The potential feels no long-range field, and it sets where the ions near the interface end up, and so the interface's dipole. Melting eight pairs again in r²SCAN moved their mean barriers by up to 0.7 eV, and the standard errors leave that out.", "A stack has a gap if r²SCAN gives it over 0.3 eV at its one k-point. The others are averaged in, and the mean is unsound if they are the majority.", "By our own rule, a cell is partly crystallised if its cations' strongest Bragg peak is over half a perfect crystal's. Glassy ones have 0.15 to 0.4 of it, and some lie between.", "The hybrid's gaps of these glasses can miss those of real films by about 2 eV either way. Silica's is 9.9 eV against a measured 8.9 (Afanas'ev and Stesmans, 2000)."], "this_stack": {"electron_barrier_ev": 1.321, "hole_barrier_ev": 1.426, "r2scan_gap_at_one_k_point_ev": 2.407}, "mean_of_all_stacks": {"electron_barrier_ev": 1.123, "hole_barrier_ev": 1.625, "percent_with_a_gap": 100.0}, "partly_crystallised": false, "strongest_bragg_peak_of_the_cations": 0.453, "mean_atom_of_the_channel_faces": {"bonds_to_insulator_anions": 2.05, "bonds_to_insulator_cations": 0.0, "bonds_along_the_face": 0.0, "share_with_under_four_bonds": 0.0}, "largest_force_left_ev_angstrom": 0.139, "quench_ps": 13.8, "structure_from_learned_potential": {"lattice_angstrom": [[8.708, 4.354, 0.0], [-4.354, 8.708, 0.0], [0.0, 0.0, 29.617]], "sites_fractional": [["Si", 0.9954, 0.0169, 0.4521], ["Si", 0.3027, 0.1014, 0.4382], ["Si", 0.2341, 0.4086, 0.4435], ["Si", 0.5156, 0.5056, 0.4383], ["Si", 0.3938, 0.7981, 0.4392], ["Si", 0.684, 0.8942, 0.4403], ["Si", 0.5836, 0.1946, 0.4379], ["Si", 0.8593, 0.3078, 0.4489], ["Si", 0.8027, 0.6039, 0.44], ["Si", 0.0993, 0.7024, 0.4416], ["C", 0.2543, 0.2555, 0.4043], ["C", 0.348, 0.949, 0.4032], ["C", 0.4516, 0.6512, 0.4031], ["C", 0.5511, 0.3505, 0.4026], ["C", 0.6438, 0.046, 0.4036], ["C", 0.748, 0.7507, 0.4041], ["C", 0.847, 0.4508, 0.4056], ["C", 0.9425, 0.1592, 0.4113], ["C", 0.0438, 0.8572, 0.409], ["C", 0.1529, 0.5494, 0.4068], ["Si", 0.0968, 0.204, 0.3705], ["Si", 0.1947, 0.9014, 0.3687], ["Si", 0.3001, 0.6001, 0.3674], ["Si", 0.4006, 0.3015, 0.3664], ["Si", 0.4971, 0.9979, 0.3665], ["Si", 0.6002, 0.7005, 0.3667], ["Si", 0.7011, 0.4, 0.3668], ["Si", 0.7991, 0.1007, 0.3695], ["Si", 0.8999, 0.8033, 0.3689], ["Si", 0.0014, 0.4973, 0.3692], ["C", 0.15, 0.05, 0.3308], ["C", 0.45, 0.15, 0.3308], ["C", 0.35, 0.45, 0.3308], ["C", 0.65, 0.55, 0.3308], ["C", 0.55, 0.85, 0.3308], ["C", 0.85, 0.95, 0.3308], ["C", 0.75, 0.25, 0.3308], ["C", 0.05, 0.35, 0.3308], ["C", 0.95, 0.65, 0.3308], ["C", 0.25, 0.75, 0.3308], ["Si", 0.0, 0.0, 0.294], ["Si", 0.3, 0.1, 0.294], ["Si", 0.2, 0.4, 0.294], ["Si", 0.5, 0.5, 0.294], ["Si", 0.4, 0.8, 0.294], ["Si", 0.7, 0.9, 0.294], ["Si", 0.6, 0.2, 0.294], ["Si", 0.9, 0.3, 0.294], ["Si", 0.8, 0.6, 0.294], ["Si", 0.1, 0.7, 0.294], ["C", 0.25, 0.25, 0.2573], ["C", 0.35, 0.95, 0.2573], ["C", 0.45, 0.65, 0.2573], ["C", 0.55, 0.35, 0.2573], ["C", 0.65, 0.05, 0.2573], ["C", 0.75, 0.75, 0.2573], ["C", 0.85, 0.45, 0.2573], ["C", 0.95, 0.15, 0.2573], ["C", 0.05, 0.85, 0.2573], ["C", 0.15, 0.55, 0.2573], ["Si", 0.1, 0.2, 0.2205], ["Si", 0.2, 0.9, 0.2205], ["Si", 0.3, 0.6, 0.2205], ["Si", 0.4, 0.3, 0.2205], ["Si", 0.5, 1.0, 0.2205], ["Si", 0.6, 0.7, 0.2205], ["Si", 0.7, 0.4, 0.2205], ["Si", 0.8, 0.1, 0.2205], ["Si", 0.9, 0.8, 0.2205], ["Si", 1.0, 0.5, 0.2205], ["C", 0.15, 0.05, 0.1838], ["C", 0.45, 0.15, 0.1838], ["C", 0.35, 0.45, 0.1838], ["C", 0.65, 0.55, 0.1838], ["C", 0.55, 0.85, 0.1838], ["C", 0.85, 0.95, 0.1838], ["C", 0.75, 0.25, 0.1838], ["C", 0.05, 0.35, 0.1838], ["C", 0.95, 0.65, 0.1838], ["C", 0.25, 0.75, 0.1838], ["Si", 0.0, 0.0, 0.147], ["Si", 0.3, 0.1, 0.147], ["Si", 0.2, 0.4, 0.147], ["Si", 0.5, 0.5, 0.147], ["Si", 0.4, 0.8, 0.147], ["Si", 0.7, 0.9, 0.147], ["Si", 0.6, 0.2, 0.147], ["Si", 0.9, 0.3, 0.147], ["Si", 0.8, 0.6, 0.147], ["Si", 0.1, 0.7, 0.147], ["C", 0.25, 0.25, 0.1103], ["C", 0.35, 0.95, 0.1103], ["C", 0.45, 0.65, 0.1103], ["C", 0.55, 0.35, 0.1103], ["C", 0.65, 0.05, 0.1103], ["C", 0.75, 0.75, 0.1103], ["C", 0.85, 0.45, 0.1103], ["C", 0.95, 0.15, 0.1103], ["C", 0.05, 0.85, 0.1103], ["C", 0.15, 0.55, 0.1103], ["Si", 0.1038, 0.2015, 0.0726], ["Si", 0.2016, 0.9004, 0.0746], ["Si", 0.2989, 0.5963, 0.0737], ["Si", 0.3952, 0.2957, 0.071], ["Si", 0.4999, 0.9976, 0.0734], ["Si", 0.6025, 0.6958, 0.0745], ["Si", 0.7007, 0.3975, 0.074], ["Si", 0.7998, 0.0997, 0.0742], ["Si", 0.8985, 0.801, 0.0746], ["Si", 0.9993, 0.5017, 0.0742], ["C", 0.1548, 0.0479, 0.0361], ["C", 0.4453, 0.142, 0.0334], ["C", 0.3426, 0.4467, 0.0329], ["C", 0.6514, 0.5451, 0.037], ["C", 0.5548, 0.8446, 0.0385], ["C", 0.85, 0.9504, 0.0378], ["C", 0.7496, 0.2478, 0.037], ["C", 0.0506, 0.3547, 0.0368], ["C", 0.947, 0.653, 0.0379], ["C", 0.2514, 0.749, 0.0391], ["Si", 0.9995, 0.0037, 0.0032], ["Si", 0.305, 0.0616, 0.9946], ["Si", 0.1784, 0.4285, 0.9949], ["Si", 0.5025, 0.4903, 0.0013], ["Si", 0.4087, 0.7811, 0.0046], ["Si", 0.7018, 0.8975, 0.0021], ["Si", 0.6006, 0.194, 0.0008], ["Si", 0.9015, 0.2995, 0.0027], ["Si", 0.8002, 0.5982, 0.001], ["Si", 0.0954, 0.7174, 0.0042], ["O", 0.6606, 0.9155, 0.6467], ["O", 0.9516, 0.1506, 0.9775], ["O", 0.6171, 0.5737, 0.6596], ["Zr", 0.894, 0.7254, 0.847], ["Zr", 0.1882, 0.5481, 0.8635], ["O", 0.334, 0.0095, 0.6682], ["O", 0.1956, 0.7551, 0.7591], ["O", 0.4288, 0.2084, 0.8014], ["O", 0.0471, 0.859, 0.9765], ["O", 0.1641, 0.058, 0.465], ["O", 0.4732, 0.9171, 0.8249], ["O", 0.71, 0.2415, 0.8751], ["O", 0.5511, 0.3432, 0.9758], ["Ti", 0.0936, 0.5946, 0.7564], ["O", 0.4439, 0.1483, 0.4658], ["O", 0.4859, 0.7369, 0.6021], ["O", 0.5778, 0.4339, 0.7684], ["O", 0.4388, 0.7742, 0.7025], ["Zr", 0.9898, 0.0792, 0.7241], ["Zr", 0.9076, 0.5172, 0.5567], ["O", 0.538, 0.845, 0.4652], ["Zr", 0.0444, 0.8034, 0.6242], ["O", 0.0838, 0.9277, 0.6925], ["O", 0.7149, 0.2377, 0.4685], ["O", 0.6821, 0.7031, 0.7373], ["Ti", 0.7115, 0.8617, 0.7067], ["O", 0.0433, 0.6392, 0.5822], ["O", 0.6657, 0.2607, 0.6575], ["Ti", 0.6611, 0.7926, 0.5894], ["O", 0.6956, 0.5232, 0.9068], ["O", 0.6893, 0.669, 0.8302], ["Ti", 0.8168, 0.4052, 0.8834], ["Ti", 0.726, 0.5673, 0.7772], ["Ti", 0.8473, 0.1082, 0.8412], ["O", 0.9201, 0.642, 0.7844], ["O", 0.8763, 0.8819, 0.5832], ["O", 0.4317, 0.245, 0.7017], ["O", 0.3814, 0.4915, 0.6784], ["O", 0.9665, 0.5417, 0.8786], ["O", 0.7789, 0.4151, 0.8215], ["O", 0.6432, 0.9152, 0.5457], ["O", 0.9489, 0.6502, 0.4692], ["O", 0.7524, 0.7491, 0.9759], ["O", 0.3651, 0.913, 0.975], ["Ti", 0.7997, 0.5704, 0.6699], ["O", 0.6578, 0.5543, 0.4662], ["O", 0.2081, 0.3205, 0.8615], ["O", 0.1389, 0.5834, 0.9755], ["Ti", 0.1413, 0.2085, 0.9054], ["O", 0.3325, 0.5449, 0.9096], ["Ti", 0.5056, 0.0389, 0.7824], ["Zr", 0.2159, 0.1967, 0.8041], ["O", 0.4954, 0.4074, 0.8552], ["O", 0.8478, 0.4539, 0.6237], ["O", 0.1714, 0.4798, 0.7961], ["O", 0.2216, 0.176, 0.5492], ["O", 0.6793, 0.1236, 0.8023], ["O", 0.7769, 0.1457, 0.5796], ["O", 0.9037, 0.3777, 0.4969], ["O", 0.2491, 0.7493, 0.4667], ["Zr", 0.5681, 0.4003, 0.6994], ["O", 0.2548, 0.1172, 0.9465], ["O", 0.2289, 0.7349, 0.6565], ["O", 0.9583, 0.2179, 0.8858], ["O", 0.5769, 0.995, 0.7256], ["O", 0.7469, 0.6376, 0.5657], ["O", 0.2989, 0.9965, 0.7648], ["Zr", 0.2349, 0.3421, 0.6893], ["O", 0.1039, 0.7511, 0.8506], ["O", 0.0966, 0.5008, 0.705], ["O", 0.854, 0.4464, 0.9756], ["Ti", 0.4115, 0.6705, 0.6543], ["O", 0.3562, 0.6743, 0.8371], ["O", 0.1946, 0.2425, 0.6365], ["Ti", 0.6058, 0.3031, 0.8206], ["O", 0.1516, 0.3661, 0.4875], ["O", 0.6529, 0.0449, 0.9762], ["Ti", 0.2707, 0.8762, 0.7048], ["Ti", 0.843, 0.2563, 0.6229], ["O", 0.3801, 0.4611, 0.467], ["O", 0.8544, 0.9302, 0.8576], ["O", 0.1478, 0.3475, 0.9483], ["Ti", 0.2642, 0.0971, 0.6032], ["O", 0.8167, 0.9345, 0.4724], ["O", 0.1519, 0.2214, 0.7382], ["O", 0.7871, 0.4612, 0.7192], ["O", 0.9237, 0.1768, 0.6704], ["Ti", 0.8121, 0.9992, 0.5424], ["Zr", 0.2683, 0.8589, 0.8189], ["Zr", 0.5319, 0.0873, 0.6585], ["O", 0.8381, 0.949, 0.7381], ["Ti", 0.0708, 0.2415, 0.5256], ["O", 0.9866, 0.3154, 0.576], ["Zr", 0.5073, 0.5884, 0.8782], ["O", 0.9626, 0.0866, 0.5062], ["O", 0.4652, 0.6428, 0.9766], ["O", 0.1512, 0.9487, 0.5975], ["O", 0.4507, 0.1098, 0.5993], ["O", 0.8704, 0.7441, 0.6681], ["O", 0.2007, 0.0495, 0.8512], ["O", 0.9806, 0.128, 0.7965]]}, "structure_after_r2scan": {"lattice_angstrom": [[8.708, 4.354, 0.0], [-4.354, 8.708, 0.0], [0.0, 0.0, 29.617]], "sites_fractional": [["Si", 0.992, 0.0081, 0.4486], ["Si", 0.3096, 0.1027, 0.4353], ["Si", 0.2354, 0.4057, 0.4437], ["Si", 0.5164, 0.5054, 0.4375], ["Si", 0.3951, 0.7985, 0.4383], ["Si", 0.6843, 0.8934, 0.4381], ["Si", 0.5883, 0.1951, 0.4363], ["Si", 0.8643, 0.3027, 0.4455], ["Si", 0.8039, 0.6015, 0.4394], ["Si", 0.1009, 0.7012, 0.4404], ["C", 0.2557, 0.2564, 0.4033], ["C", 0.3493, 0.9484, 0.4021], ["C", 0.4521, 0.6511, 0.4026], ["C", 0.5522, 0.3509, 0.4019], ["C", 0.6451, 0.046, 0.4022], ["C", 0.7484, 0.7484, 0.4033], ["C", 0.848, 0.4494, 0.4043], ["C", 0.945, 0.156, 0.4097], ["C", 0.046, 0.8559, 0.4077], ["C", 0.1535, 0.5465, 0.4069], ["Si", 0.0981, 0.2032, 0.3699], ["Si", 0.1959, 0.9011, 0.3681], ["Si", 0.3006, 0.5991, 0.3677], ["Si", 0.4018, 0.3025, 0.3661], ["Si", 0.4984, 0.998, 0.3659], ["Si", 0.6004, 0.7, 0.3665], ["Si", 0.7016, 0.4003, 0.3665], ["Si", 0.7998, 0.1002, 0.3687], ["Si", 0.8998, 0.8021, 0.3685], ["Si", 0.0016, 0.4968, 0.369], ["C", 0.15, 0.05, 0.3308], ["C", 0.45, 0.15, 0.3308], ["C", 0.35, 0.45, 0.3308], ["C", 0.65, 0.55, 0.3308], ["C", 0.55, 0.85, 0.3308], ["C", 0.85, 0.95, 0.3308], ["C", 0.75, 0.25, 0.3308], ["C", 0.05, 0.35, 0.3308], ["C", 0.95, 0.65, 0.3308], ["C", 0.25, 0.75, 0.3308], ["Si", 0.0, 0.0, 0.294], ["Si", 0.3, 0.1, 0.294], ["Si", 0.2, 0.4, 0.294], ["Si", 0.5, 0.5, 0.294], ["Si", 0.4, 0.8, 0.294], ["Si", 0.7, 0.9, 0.294], ["Si", 0.6, 0.2, 0.294], ["Si", 0.9, 0.3, 0.294], ["Si", 0.8, 0.6, 0.294], ["Si", 0.1, 0.7, 0.294], ["C", 0.25, 0.25, 0.2573], ["C", 0.35, 0.95, 0.2573], ["C", 0.45, 0.65, 0.2573], ["C", 0.55, 0.35, 0.2573], ["C", 0.65, 0.05, 0.2573], ["C", 0.75, 0.75, 0.2573], ["C", 0.85, 0.45, 0.2573], ["C", 0.95, 0.15, 0.2573], ["C", 0.05, 0.85, 0.2573], ["C", 0.15, 0.55, 0.2573], ["Si", 0.1, 0.2, 0.2205], ["Si", 0.2, 0.9, 0.2205], ["Si", 0.3, 0.6, 0.2205], ["Si", 0.4, 0.3, 0.2205], ["Si", 0.5, 1.0, 0.2205], ["Si", 0.6, 0.7, 0.2205], ["Si", 0.7, 0.4, 0.2205], ["Si", 0.8, 0.1, 0.2205], ["Si", 0.9, 0.8, 0.2205], ["Si", 1.0, 0.5, 0.2205], ["C", 0.15, 0.05, 0.1838], ["C", 0.45, 0.15, 0.1838], ["C", 0.35, 0.45, 0.1838], ["C", 0.65, 0.55, 0.1838], ["C", 0.55, 0.85, 0.1838], ["C", 0.85, 0.95, 0.1838], ["C", 0.75, 0.25, 0.1838], ["C", 0.05, 0.35, 0.1838], ["C", 0.95, 0.65, 0.1838], ["C", 0.25, 0.75, 0.1838], ["Si", 0.0, 0.0, 0.147], ["Si", 0.3, 0.1, 0.147], ["Si", 0.2, 0.4, 0.147], ["Si", 0.5, 0.5, 0.147], ["Si", 0.4, 0.8, 0.147], ["Si", 0.7, 0.9, 0.147], ["Si", 0.6, 0.2, 0.147], ["Si", 0.9, 0.3, 0.147], ["Si", 0.8, 0.6, 0.147], ["Si", 0.1, 0.7, 0.147], ["C", 0.25, 0.25, 0.1103], ["C", 0.35, 0.95, 0.1103], ["C", 0.45, 0.65, 0.1103], ["C", 0.55, 0.35, 0.1103], ["C", 0.65, 0.05, 0.1103], ["C", 0.75, 0.75, 0.1103], ["C", 0.85, 0.45, 0.1103], ["C", 0.95, 0.15, 0.1103], ["C", 0.05, 0.85, 0.1103], ["C", 0.15, 0.55, 0.1103], ["Si", 0.1037, 0.2024, 0.0726], ["Si", 0.2012, 0.9009, 0.0748], ["Si", 0.2985, 0.5979, 0.0738], ["Si", 0.3957, 0.2965, 0.0713], ["Si", 0.5003, 0.9974, 0.0734], ["Si", 0.6021, 0.6968, 0.0744], ["Si", 0.7002, 0.3986, 0.0738], ["Si", 0.7997, 0.1004, 0.0739], ["Si", 0.8986, 0.8025, 0.0744], ["Si", 0.9994, 0.5031, 0.0741], ["C", 0.1543, 0.0492, 0.0363], ["C", 0.4464, 0.1431, 0.0338], ["C", 0.343, 0.4474, 0.0334], ["C", 0.6502, 0.5467, 0.0371], ["C", 0.5545, 0.8452, 0.0384], ["C", 0.8499, 0.952, 0.0371], ["C", 0.7496, 0.2485, 0.0368], ["C", 0.0517, 0.3561, 0.0363], ["C", 0.9483, 0.6555, 0.038], ["C", 0.251, 0.7506, 0.0393], ["Si", 0.9997, 0.006, 0.0026], ["Si", 0.3074, 0.0613, 0.9968], ["Si", 0.1812, 0.435, 0.9963], ["Si", 0.5012, 0.4919, 0.0012], ["Si", 0.4078, 0.7815, 0.0046], ["Si", 0.7008, 0.898, 0.0017], ["Si", 0.6008, 0.195, 0.0006], ["Si", 0.9003, 0.3039, 0.0028], ["Si", 0.8004, 0.6012, 0.0023], ["Si", 0.096, 0.7203, 0.0041], ["O", 0.7137, 0.85, 0.6345], ["O", 0.9557, 0.1559, 0.9763], ["O", 0.6734, 0.5225, 0.6481], ["Zr", 0.9534, 0.6785, 0.8335], ["Zr", 0.2467, 0.5038, 0.8548], ["O", 0.4083, 0.9498, 0.6514], ["O", 0.2532, 0.6901, 0.7442], ["O", 0.4755, 0.1494, 0.7895], ["O", 0.0479, 0.8615, 0.976], ["O", 0.1693, 0.0644, 0.4627], ["O", 0.5409, 0.8595, 0.8063], ["O", 0.7495, 0.1859, 0.8594], ["O", 0.5511, 0.3442, 0.976], ["Ti", 0.1523, 0.5317, 0.7483], ["O", 0.4485, 0.1484, 0.4633], ["O", 0.5242, 0.6691, 0.5882], ["O", 0.6233, 0.3894, 0.7582], ["O", 0.4953, 0.7133, 0.6881], ["Zr", 0.0531, 0.0263, 0.7174], ["Zr", 0.9637, 0.4652, 0.5511], ["O", 0.5389, 0.8476, 0.4635], ["Zr", 0.1009, 0.757, 0.6111], ["O", 0.1486, 0.8878, 0.6795], ["O", 0.7205, 0.2356, 0.4661], ["O", 0.7401, 0.653, 0.7261], ["Ti", 0.7797, 0.8088, 0.6959], ["O", 0.1032, 0.5947, 0.5707], ["O", 0.7236, 0.2202, 0.6495], ["Ti", 0.6995, 0.726, 0.5819], ["O", 0.7435, 0.4537, 0.8958], ["O", 0.7502, 0.6122, 0.8208], ["Ti", 0.8684, 0.3524, 0.8675], ["Ti", 0.7793, 0.5132, 0.7666], ["Ti", 0.8849, 0.0609, 0.8273], ["O", 0.9753, 0.5854, 0.7721], ["O", 0.9381, 0.8378, 0.5725], ["O", 0.4937, 0.1862, 0.6909], ["O", 0.4335, 0.4287, 0.6658], ["O", 0.0155, 0.494, 0.8659], ["O", 0.8303, 0.3552, 0.8064], ["O", 0.686, 0.8531, 0.5391], ["O", 0.9521, 0.6501, 0.4664], ["O", 0.7507, 0.7491, 0.9757], ["O", 0.3643, 0.9146, 0.9755], ["Ti", 0.8538, 0.5242, 0.6621], ["O", 0.6581, 0.5532, 0.4648], ["O", 0.2498, 0.2736, 0.862], ["O", 0.1429, 0.5881, 0.9749], ["Ti", 0.1526, 0.2165, 0.9106], ["O", 0.3913, 0.5097, 0.9019], ["Ti", 0.5577, 0.9857, 0.7646], ["Zr", 0.2604, 0.1577, 0.8019], ["O", 0.5335, 0.3519, 0.8429], ["O", 0.917, 0.4045, 0.6192], ["O", 0.2285, 0.4164, 0.7899], ["O", 0.2796, 0.1379, 0.5417], ["O", 0.7331, 0.0775, 0.7852], ["O", 0.8047, 0.0822, 0.5839], ["O", 0.9164, 0.3697, 0.4918], ["O", 0.2495, 0.7513, 0.4649], ["Zr", 0.6202, 0.352, 0.6898], ["O", 0.2591, 0.1183, 0.9482], ["O", 0.2788, 0.6774, 0.6443], ["O", 0.9901, 0.188, 0.8794], ["O", 0.6484, 0.9468, 0.71], ["O", 0.8021, 0.5824, 0.5611], ["O", 0.3761, 0.9224, 0.744], ["Zr", 0.2966, 0.2744, 0.6819], ["O", 0.164, 0.6957, 0.8351], ["O", 0.158, 0.4332, 0.6985], ["O", 0.8541, 0.4527, 0.978], ["Ti", 0.456, 0.6073, 0.6417], ["O", 0.4163, 0.6134, 0.8245], ["O", 0.2424, 0.176, 0.6299], ["Ti", 0.6457, 0.2472, 0.8079], ["O", 0.1644, 0.3524, 0.4897], ["O", 0.652, 0.0459, 0.9758], ["Ti", 0.333, 0.8234, 0.6896], ["Ti", 0.8997, 0.2065, 0.6183], ["O", 0.3811, 0.4613, 0.4659], ["O", 0.9045, 0.8829, 0.8428], ["O", 0.1613, 0.3618, 0.9471], ["Ti", 0.3265, 0.0434, 0.5944], ["O", 0.8224, 0.9336, 0.4673], ["O", 0.2208, 0.1586, 0.7334], ["O", 0.8385, 0.4107, 0.7106], ["O", 0.9785, 0.1277, 0.6663], ["Ti", 0.8446, 0.9549, 0.5397], ["Zr", 0.3368, 0.7953, 0.8006], ["Zr", 0.6062, 0.0377, 0.642], ["O", 0.9079, 0.8884, 0.7303], ["Ti", 0.1256, 0.1883, 0.5187], ["O", 0.0223, 0.2502, 0.5676], ["Zr", 0.5646, 0.5292, 0.8673], ["O", 0.9802, 0.0553, 0.5048], ["O", 0.4583, 0.6421, 0.9771], ["O", 0.22, 0.8943, 0.5833], ["O", 0.5104, 0.0756, 0.5862], ["O", 0.93, 0.6968, 0.6585], ["O", 0.2646, 0.9764, 0.8272], ["O", 0.031, 0.0962, 0.7895]]}, "definitions": "The barrier for holes is the channel's valence edge less the insulator's, and that for electrons is the insulator's conduction edge less the channel's. By our own rule, the glass's valence edge passes over one filled level for every 20 anions, which in oxides usually puts it 0.2 to 0.7 eV under the highest, and with nitrogen can put it further. Its conduction edge passes over up to as many empty levels that are spread over fewer than ten atoms.", "run_times": ["r²SCAN and HSE06 on the channel's crystal in our DFT code (8 atoms): 9 s on 16 vCPUs (AMD EPYC).", "melt, quench and vibrations of the glass with PET-MAD, 6 runs (105 atoms): 2,243 to 2,755 s each on 4 vCPUs (AMD EPYC).", "r²SCAN relaxation of the glass in our DFT code, 6 runs (105 atoms): 144 to 437 s each on 16 vCPUs (AMD EPYC, Intel Xeon).", "levels of the glass in our DFT code, once with HSE06 and twice with dielectric-dependent PBE0, 6 runs (105 atoms): 324 to 544 s each on 16 vCPUs (AMD EPYC, Intel Xeon).", "melt and quench of the insulator on the channel with PET-MAD, 10 runs (231 atoms): 785 to 1,268 s each on 16 vCPUs (AMD EPYC, Intel Xeon).", "r²SCAN relaxation of the stack in our DFT code, 10 runs (231 atoms): 111 to 194 s each on 16 vCPUs (AMD EPYC, Intel Xeon)."]}